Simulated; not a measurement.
{"series": "Re adatoms on θ-TaN(0001), with different endings", "what_changes": "the surface's ending", "about": "These values are gathered from the members' own records, and the series may have further members that aren't given here. A pair of members is compared in the methods that have both. The methods disagree on it if two put it in opposite orders, each by more than any stated margin, and it's otherwise too close to tell if one is within that margin. Signs are counted likewise. A percentage is null where the mean size is within the margin. Agreement between methods doesn't show that they're right.", "quantities": [{"quantity": "adsorption energy, in eV", "methods_and_checks": ["Plane-wave PAW in the DFT code. Sites and paths were searched on a learned potential that was corrected to each member's first method, and were converged in every semilocal one, while any hybrid's values are single points. An adsorption energy is from the clean slab and the free atom, and is negative where the atom binds. Against 26 measured adsorption energies of metal atoms, nearly all on metals, r²SCAN+rVV10's median error is 26% (0.53 eV; always guessing the measured median gives 15%), and it binds too strongly in 21. That misses our mark of 10%."], "members": [{"member": "bare θ-TaN(0001), ending in Ta", "note": "Its own record lists a doubt.", "rev-vdW-DF2": -7.132, "r²SCAN+rVV10": -6.946, "RPBE": -6.248}, {"member": "θ-TaN(0001), with a full layer of NH in the places of the next N", "note": "Its own record lists a doubt, and the adatom is only metastable on the surface. A rearranged structure has an adsorption energy of -6.35 eV in rev-vdW-DF2. Its lowest site has opened a bond of the surface's caps.", "rev-vdW-DF2": -5.057, "r²SCAN+rVV10": -4.876, "RPBE": -4.02}], "agreement": {"margin": 0.02, "all methods": {"on_each_member's_sign": {"agree": 2, "disagree": 0}, "on_each_pair's_order": {"agree": 1, "disagree": 0}}, "r²SCAN+rVV10 against rev-vdW-DF2": {"on_each_member's_sign": {"agree": 2, "disagree": 0}, "on_each_pair's_order": {"agree": 1, "disagree": 0}, "mean_difference": 0.183, "mean_absolute_difference_as_percent_of_the_mean_size": 3.0, "mean_absolute_difference_in_changes_between_members_as_percent_of_their_mean_size": 0.2}, "RPBE against rev-vdW-DF2": {"on_each_member's_sign": {"agree": 2, "disagree": 0}, "on_each_pair's_order": {"agree": 1, "disagree": 0}, "mean_difference": 0.961, "mean_absolute_difference_as_percent_of_the_mean_size": 15.8, "mean_absolute_difference_in_changes_between_members_as_percent_of_their_mean_size": 7.4}}}]}